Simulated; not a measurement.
{"formula": "Sc4Co2Ru", "space_group": "R-3m", "property": "Bader charges", "method": {"name": "r²SCAN, with Bader's analysis of the density", "program": "our DFT code", "known_error": "In our tests on over 100 crystals, our DFT code's and VASP's mean charges of an element differed by 0.01 e in the median, and by about 0.3 e at most, in perchlorates, where our DFT code's match a calculation with all the electrons."}, "notes": ["Sites are numbered by element in the order of the structure's list, and are given only where an element's atoms differ by 0.05 e or more.", "A Bader charge is not an oxidation state: in a salt it's usually smaller, and in an alloy it also counts how the atoms share the space.", "Our own script averages the atoms' charges, and gives any maximum of the density on a bond between two like atoms of a non-metal or metalloid to those atoms.", "Electrons between the atoms, as in an electride, count as an atom's unless the density has a maximum there.", "The remaining notes are on the crystal's structure and ground state.", "r²SCAN puts the magnetic metals Cr, Fe and Co too low in energy beside many of their compounds, so one that has been made can seem unstable, most of all where that element is among its competing phases."], "caution": "The crystal's structure or ground state is in some doubt; see the notes after the results.", "values": {"mean_charges_e": {"Sc": 1.36, "Co": -1.84, "Ru": -1.76}, "charges_of_unlike_sites_e": {"Sc1": 1.32, "Sc2": 1.4}, "mean_basin_volumes_Å3": {"Sc": 12.1, "Co": 25.2, "Ru": 23.3}}, "structure": {"cell": {"a": 4.462, "c": 21.262}, "sites": [["Sc", "6c", 0, 0, 0.1263], ["Sc", "6c", 0, 0, 0.3782], ["Co", "6c", 0, 0, 0.2532], ["Ru", "3a", 0, 0, 0]], "relaxed_in": "r²SCAN", "starting_structure": "a calculated one from the Alexandria database"}, "ground_state": {"method": "r²SCAN", "program": "our DFT code", "energy_above_hull_meV_per_atom": 169, "magnetic_order": "antiferromagnetic", "kind_of_order_is_decided_in_this_method": false}, "notes_on_the_results": {"notes": ["The remaining notes are on the crystal's structure and ground state.", "The magnetic order is undecided, since the lowest states are too close to rank with confidence. Only some starts reach its moments, and DFT often gives such a metal moments that the real one lacks, so this one's may not be real."]}, "run_times": {"this_property": ["Our DFT code, r²SCAN single point with Bader charges (14 atoms, 432 k-points, spin-polarised): 34 s on 16 vCPUs (AMD EPYC)."]}}